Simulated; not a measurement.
{"formula": "TaFeNi", "space_group": "Imma", "property": "Bader charges", "method": {"name": "r²SCAN, with Bader's analysis of the density", "program": "our DFT code", "known_error": "In our tests on over 100 crystals, our DFT code's and VASP's mean charges of an element differed by 0.01 e in the median, and by about 0.3 e at most, in perchlorates, where our DFT code's match a calculation with all the electrons."}, "notes": ["A Bader charge is not an oxidation state: in a salt it's usually smaller, and in an alloy it also counts how the atoms share the space.", "Our own script averages the atoms' charges, and gives any maximum of the density on a bond between two like atoms of a non-metal or metalloid to those atoms.", "Electrons between the atoms, as in an electride, count as an atom's unless the density has a maximum there.", "The values leave out spin–orbit coupling.", "The remaining notes are on the crystal's structure and ground state.", "r²SCAN puts the magnetic metals Cr, Fe and Co too low in energy beside many of their compounds, so one that has been made can seem unstable, most of all where that element is among its competing phases.", "r²SCAN can give a metal moments that are too large, or that the real one lacks, and can choose the wrong order."], "caution": "The crystal's structure or ground state is in some doubt; see the notes after the results.", "structure": {"cell": {"a": 4.748, "b": 4.799, "c": 6.853}, "sites": [["Ta", "4e", 0, 0.25, 0.6235], ["Fe", "4c", 0.25, 0.25, 0.25], ["Ni", "4a", 0, 0, 0]], "relaxed_in": "r²SCAN", "starting_structure": "a calculated one from the Alexandria database"}, "values": {"mean_charges_e": {"Ta": 0.89, "Fe": -0.23, "Ni": -0.66}, "mean_basin_volumes_Å3": {"Ta": 14.8, "Fe": 11.9, "Ni": 12.3}}, "ground_state": {"method": "r²SCAN", "program": "our DFT code", "energy_above_hull_meV_per_atom": 81, "magnetic_order": "antiferromagnetic"}, "notes_on_the_results": {"notes": ["The remaining notes are on the crystal's structure and ground state.", "In its magnetic order, a distortion strains the crystal by up to 0.3%, which is averaged out in the structure that is given."]}, "run_times": {"this_property": ["Our DFT code, r²SCAN single point with Bader charges (12 atoms, 576 k-points, spin-polarised): 63 s on 16 vCPUs (Intel Xeon)."]}}